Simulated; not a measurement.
{"property": "core-level binding energies and their shifts (XPS)", "surface": "bare α-Al₂O₃(0001)", "species": "CF2 (difluorocarbene), adsorbed whole. Its C is bonded to 1 Al of the surface.", "structure_from": "r²SCAN+rVV10 in our DFT code relaxed it, after a search with a learned potential. It's the lowest structure found in which the adsorbate stays whole, but the search also met a lower product of a reaction. In that functional it lies at -1.40 eV from the clean slab and the free adsorbate.", "series": ["Core levels after adsorption of CFx on bare α-Al₂O₃(0001), changing the number of F", "Core levels after adsorption of CF2 on bare oxides, changing the oxide", "Core levels after adsorption of CF2 on bare Al₂O₃, changing its form and face", "Core levels after adsorption of CF2 on α-Al₂O₃(0001), changing how the surface is ended"], "slab": "The slab was cut from the bulk crystal, with 4 Al–O₃–Al layers, of which the lowest is held. Its back is bare and relaxed. Here its cell has 56 Al, 84 O, C and 2 F in all, on 1.37 nm², which makes 0.73 of the added species per nm².", "definition": "A binding energy is the energy that takes one electron out of that atom's core shell, with the other electrons relaxed and the nuclei held, as in the main line of an X-ray photoelectron spectrum (XPS). It counts from the clean face's vacuum level, with the substrate's own lines held where they are on the clean face, as spectra are aligned in practice. A measured spectrum counts from the sample's Fermi level, and so lies several eV lower, so it's the distances between the lines here, the substrate's included, that compare with one. A shift is this line less the other, so that a positive one is a higher binding energy. Its initial-state part is the change in the depth of the shell's Kohn–Sham level without a hole, and its final-state part is the rest, which is negative where the hole is better screened. Satellites, multiplets and vibrations are left out.", "method": "Plane-wave PAW DFT in VASP 6.6.1, in r²SCAN, HSE06 and PBEsol, all on that one structure, with a cutoff of 450 eV, real-space projectors, Gaussian smearing of 0.05 eV, the Γ point, and the Coulomb kernel cut off across the vacuum. The PAW files are Al_GW, O, C and F. Each energy is the difference of two self-consistent total energies, with and without the hole (ΔSCF). The hole is spherical and has no spin, and the rest of the core is frozen. The runs have no spin. The electron leaves the slab. Our own classical correction turns the thin slab, with a hole in every cell, into a thick solid with one hole. It treats the hole as a charge in a layered dielectric (after Komsa and Pasquarello, Phys. Rev. Lett. 110, 095505, 2013), whose permittivity is the slab's own answer to a field in r²SCAN. With a hole the bands' fillings are held, with few or no empty bands, so VASP's warnings of too few bands and of their order are expected. The energy is minimised until a step gains under 3 meV, or for at most 16 steps (twice, if those still gain over 30), in PBEsol from the ground state's orbitals, and then in each other functional from the last one's. That aims at the state which grows out of the ground state, though where the hole pulls an empty level down, electrons can drift into it. Charges are Bader's, from critic2, and count the hole's own. They're only a rough guide to a shift, since a hole makes its atom's basin swell, and the border between two atoms of one element moves easily. So a species' gain of Bader electrons overstates what the hole draws from the slab, most of all where its atom is bonded to the surface. A bond here is a distance within about 0.4 Å of the sum of two covalent radii.", "scale": "The calculation gives only differences, so each functional is made to match one measured line of each element, which no shift depends on: C 1s at 290.84 eV in CH4 gas (as given by Wang and Chong, 2025); F 1s at 694.31 eV in HF gas (as given by Beach, 1985); Al 2p3/2 at 72.7 eV from the Fermi level in aluminium (as given by Preobrajenski et al., 2021), with HSE06 made to match r²SCAN on AlCl3 gas instead; O 1s at 539.9 eV in H2O gas (as given by Ozaki et al., 2016). ", "known_errors": "Our lab check was on OH, water and small molecules on oxides, half of them on TiO₂. r²SCAN missed 14 measured shifts between two lines of one element in one sample by 0.30 eV on average, or 11% of their mean size (HSE06 by 0.31 eV and PBEsol by 0.29 eV), and by 1.1 at most, and had the right sign in 14 of the 14 of 0.2 eV or more. It missed 4 distances between lines of unlike elements by 0.34 eV on average, or 0.16% (HSE06 by 0.26 eV and PBEsol by 0.53 eV), and by 0.5 at most. That met our own marks. It had no case like this one, with such a species on this sort of substrate, so these values' errors may be larger. The scale of Al is set in a metallic crystal, and carries over to other materials less well. On such scales r²SCAN's binding energies of gases were off from measurements by -0.1 to +0.1 eV for Sn, -1.2 to -0.3 eV for Ti, -1.1 to -0.3 eV for Cr, +0.3 to +0.4 eV for Fe and +0.2 to +0.9 eV for Co (at most 0.3%), and no other element was tested. A distance between such a line and another element's has that error too, and shifts between like compounds should be surer. On the molecules by which we chose the PAW files, r²SCAN's shifts differed on average from those of all-electron PySCF, whose whole core relaxes, by 0.05 eV for C (1%; 10 molecules; 0.03 eV in the final-state part alone), 0.03 eV for F (3%; 8 molecules; 0.01 eV in the final-state part alone), 0.15 eV for Al (6%; 6 molecules; 0.09 eV in the final-state part alone) and 0.03 eV for O (2%; 8 molecules; 0.05 eV in the final-state part alone). In tests on a few insulators and semiconductors, a line moved by 0.03 eV on average and 0.16 at most with the holes twice as far apart, at the same coverage (21 holes, in PBEsol); by 0.03 eV on average and 0.10 at most with a thicker slab (9 holes, in PBEsol); by 0.01 eV on average and 0.08 at most with a finer k-mesh (15 holes, in PBEsol); by 0.03 eV on average and 0.13 at most with a cutoff of 600 eV and exact projectors (9 holes, in r²SCAN). Between our thin slabs of one compound, the distance of the substrate's own lines from each other varies by up to about 0.4 eV (0.7 in SrTiO₃). No shift of a surface species from a free molecule was checked against measurements, and such a one also has the error of the face's vacuum level. The lines are for this coverage, and include the field of the species in the other cells. In three PBEsol tests outside metals, a quarter of the coverage moved a line by 0.14 to 0.37 eV, or 14 to 27% of the species' change to the vacuum level. A line also depends on its structure: bonds 0.02 Å shorter moved one molecule's Hf 4f by 0.22 eV.", "substrate": {"about": "Its own lines are of a hole on one atom near the clean slab's middle, which is only 3 Å under its outermost atoms, moved by their initial-state shifts to the mean of that element's atoms there.", "binding_energy_eV": {"Al 2p3/2": {"r²SCAN": 78.69, "HSE06": 78.57, "PBEsol": 78.47}, "O 1s": {"r²SCAN": 535.34, "HSE06": 535.24, "PBEsol": 535.46}}, "electronic_permittivity_in_the_slab's_middle_in_r²SCAN": 3.2, "change_of_the_vacuum_level_from_the_clean_face's_in_r²SCAN_eV": -0.09}, "lines": [{"line": "C 1s", "atom": "C1", "which_is": "C in CF2, bonded to 2 F, and to Al of the surface", "atoms_like_it_with_itself": 1, "bond_lengths_ang": {"F": [1.3, 1.3], "surface Al": [2.02]}, "height_over_the_clean_face's_outermost_heavy_atom_ang": 1.9, "binding_energy_eV": {"r²SCAN": null, "HSE06": null, "PBEsol": null}}, {"line": "F 1s", "atom": "F2", "which_is": "F in CF2, bonded to C", "atoms_like_it_with_itself": 2, "bond_lengths_ang": {"C": [1.3]}, "height_over_the_clean_face's_outermost_heavy_atom_ang": 2.3, "doubt": "Its energy was slow to settle, probably as electrons drifted into a level that the hole pulls down. So every functional's value may include some or all of that transfer, and a measured line may be split, or lie higher. ", "binding_energy_eV": {"r²SCAN": 693.61, "HSE06": 693.71, "PBEsol": 693.54}, "shifts": [{"from": "free CF2's F bonded to C", "eV": {"r²SCAN": -1.88, "HSE06": -1.75, "PBEsol": -1.99}, "initial-state_part_in_r²SCAN_eV": -0.13, "final-state_part_in_r²SCAN_eV": -1.75}], "in_r²SCAN": {"bader_charge_without_and_with_the_hole_e": [-0.67, 0.05], "species'_gain_of_bader_electrons_with_the_hole": 0.36, "correction_for_the_hole's_images_already_included_eV": 2.37}}, {"line": "Al 2p3/2", "atom": "Al3", "which_is": "surface Al bonded to 3 O, and to C of the species", "atoms_like_it_with_itself": 1, "bond_lengths_ang": {"O": [1.7, 1.7, 1.76], "species C": [2.02]}, "height_over_the_clean_face's_outermost_heavy_atom_ang": 0.3, "binding_energy_eV": {"r²SCAN": 78.69, "HSE06": 78.66, "PBEsol": 78.54}, "shifts": [{"from": "the substrate's own line", "eV": {"r²SCAN": 0.0, "HSE06": 0.09, "PBEsol": 0.07}, "initial-state_part_in_r²SCAN_eV": -0.38, "final-state_part_in_r²SCAN_eV": 0.38}], "in_r²SCAN": {"bader_charge_without_and_with_the_hole_e": [2.45, 2.89], "correction_for_the_hole's_images_already_included_eV": 2.19}}], "agreement_of_the_functionals": {"shifts_whose_sign_they_agree_on": 1, "shifts_whose_sign_they_disagree_on": 0, "other_shifts_within_0.1_eV_of_zero_in_one_or_more": 1, "their_mean_span": "0.16 eV, or 17% of the shifts' mean size"}, "clean_face's_top_atoms'_binding_energies_in_r²SCAN_eV": ["Al bonded to 3 O, 0.0 Å deep: 79.04", "Al bonded to 6 O, 1.0 Å deep: 78.19", "Al bonded to 6 O, 1.3 Å deep: 78.65"], "structure": {"about": "In Å, with z along the outward normal. The atoms with lines are numbered, and the rest of the species and the slab's nearest atoms follow.", "cell_ang": [[12.576, 0.0, 0.0], [-6.288, 10.891, 0.0], [0.0, 0.0, 20.0]], "atoms": ["C1 0.00 0.00 0.00", "F2 -1.13 0.46 0.45", "Al3 0.18 -1.27 -1.56", "F 0.94 0.77 0.45", "O 1.73 -1.81 -2.01", "O -1.11 -2.29 -2.01", "O -0.10 0.41 -2.01", "O 2.46 0.82 -2.01", "Al -0.72 -3.80 -2.87", "Al 2.85 -0.71 -2.87", "O -2.74 -0.26 -2.00", "O 0.39 -2.86 -4.16", "O 0.79 -4.23 -1.99", "O -1.34 -0.59 -4.15", "O 1.47 -0.22 -4.16", "Al -1.64 0.84 -2.89", "Al 1.96 -3.29 -3.15", "Al -2.50 -1.74 -3.14", "O 0.85 2.84 -2.00", "Al 1.09 1.37 -3.18", "O -2.02 2.36 -2.00", "Al 0.17 -1.23 -5.02"]}, "run_times": ["the ground state of a slab in VASP, in PBEsol and then r²SCAN and then HSE06, with its answer to a field (143 atoms): 1,745 s on 16 vCPUs (AMD EPYC).", "a core hole of a slab in VASP, in PBEsol and then r²SCAN and then HSE06, 3 runs (143 atoms): 638 to 1,686 s each on 16 vCPUs (Intel Xeon)."]}